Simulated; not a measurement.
{"formula": "Nb5RhIr4", "space_group": "P4/mmm", "property": "plasma frequency and Fermi velocity", "method": {"name": "r²SCAN", "program": "The DFT code and BoltzTraP2 26.3.1", "known_error": "In our tests on 28 metals, its plasma frequencies missed the measured ones by 13% in the median and were mostly too high, most of all in the magnets Fe and FeSn, at 1.7 and 2.6 times the measured."}, "notes": ["BoltzTraP2 interpolated the bands from 364 irreducible k-points. The sums over the Fermi surface are at 300 K, without spin–orbit coupling. The plasma frequency is Drude's, unscreened. All electrons are taken to have one mean free path λ, which isn't calculated. Correlations that make electrons heavier are left out."], "values": {"plasma_frequency_eV": 7.14, "rms_fermi_velocity_1e5_m_per_s": 6.35, "resistivity_times_mean_free_path_1e-16_ohm_m2": 6.45, "lowest_plasma_frequency_eV": 6.37, "highest_plasma_frequency_eV": 7.49, "resistivity_times_mean_free_path_along_best_axis_1e-16_ohm_m2": 5.73, "resistivity_times_mean_free_path_along_worst_axis_1e-16_ohm_m2": 8.6}, "structure": {"cell": {"a": 2.86, "c": 19.309}, "sites": [["Nb", "1a", 0, 0, 0], ["Nb", "2g", 0, 0, 0.2004], ["Nb", "2g", 0, 0, 0.4002], ["Rh", "1d", 0.5, 0.5, 0.5], ["Ir", "2h", 0.5, 0.5, 0.1], ["Ir", "2h", 0.5, 0.5, 0.301]], "relaxed_in": "r²SCAN", "starting_structure": "a calculated one from the Alexandria database"}, "ground_state": {"method": "r²SCAN", "program": "dft", "energy_above_hull_meV_per_atom": 14, "magnetic_order": "none"}, "notes_on_the_results": {"notes": ["The plasma frequency is 7.49 eV in the ab plane and 6.37 along c, with a root mean square of 7.14. On their own k-mesh, these sums have 0.76 states per eV and atom at the Fermi level.", "The resistivity times λ is 5.73 × 10⁻¹⁶ Ω m² in the ab plane and 8.60 along c, with a harmonic mean of 6.45."]}, "run_times": {"this_property": ["r²SCAN single point with band energies (10 atoms, 288 k-points, bands at 70 k-points): 18 s on 4 vCPUs (AMD EPYC).", "r²SCAN single point with band energies, 4 runs (10 atoms, 288 k-points): from 9 s (bands at 155 k-points) to 17 s (bands at 320 k-points) on 16 vCPUs (AMD EPYC), summing to 58 s.", "BoltzTraP2, band interpolation and Boltzmann transport, 3 runs (10 atoms, 15 bands): from 16 s (70 irreducible k-points) to 21 s (364 irreducible k-points) on 4 vCPUs (AMD EPYC), summing to 53 s.", "Together these used 20 vCPU-minutes."]}}